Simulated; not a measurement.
{"kind": "the pinning of a ferroelectric domain wall by a point defect", "material": "PbTiO₃", "phase": "the tetragonal perovskite (P4mm), whose non-polar parent is cubic", "condition": "on its own relaxed lattice", "wall": "head-to-tail 90° wall on (101)", "defect": "Fe in place of Ti paired with a vacancy of O, with a charge of +1", "site": "at (0.5, 0.5, 0.5) and (0.5, 0, 0.5) of the non-polar parent's cell", "method": "Plane-wave PAW DFT at 0 K, with no applied field and no zero-point energy, in our DFT code, whose builds are named with the runs below. The main method is r²SCAN+rVV10, on whose forces the structures were relaxed. The periodic cell has 260 sites and two walls, and is 37 Å long. Its vectors are held at the clean cell's for each place. The defect repeats every 9.6 Å along the wall, one to 89 Å², and every energy is for that area. A uniform background balances its charge, with no correction. Its images make a charged sheet, whose field can attract a wall that is more polarisable than a domain. One wall was put at 7 places, 1.4 Å apart. At each, the defect began on its own site, wherever the switching had carried that, and its diffusion wasn't searched. Deep in a domain the defect lies 10.0 Å or more from either wall. Each time DFT relaxed it, the learned potential PET-MAD then relaxed 11 shaken copies, and DFT tried the lowest other forms that it found, and those from the wall's other places, if any. These walls slide easily, so each was held in place by one weighted sum of the polar shifts about it, with steps that PET-MAD proposed, and the barriers are read from those seven energies, which makes them lower bounds. At the lowest place the wall was then let go. The values in r²SCAN, PBEsol, LDA and HSE06 are single points on the main method's structures, which tend to agree better than separate relaxations would. In one test such points' barriers in the LDA and HSE06 changed by 15 mJ/m² with the cell's length, which is more than this wall's whole barrier, so those aren't given. Our DFT code's energies are on a shifted 2×2×1 k-mesh, at a cutoff of 540 eV (510 in HSE06). Its search for lower electronic states was on for each of those points, and the defect's were spin-polarised.", "numerical_checks": "For 55 cases in AlN, GaN and ZnO, a cell of 1.5 or 2 times the area, with longer columns, changed 54 bindings by 0.012 eV on average (7% of their mean size, and 0.15 eV at most, though some under 0.04 eV rose by half or more), and one by 0.22 eV, or 46% (GaN's N vacancy with a charge of +3, which took another form in the wider cell). But the barrier through the defect, less the clean wall's, fell in 46 of the 47 that have one, on average by about 100% of its mean size, and in nine enough to change its sign. For three defects in PbTiO₃, at 2.25 times the area, those two changes were 27% and 87%. For six at HfO₂'s Pbca wall, at twice the area, they were 7% and 104%, and for a charged vacancy the second changed sign. At another of HfO₂'s (010) walls three bindings fell by 8 to 38%, most for a charged vacancy that had held the wall partway through a step. So barriers, and such bindings, hold only for the cell that is named. Other walls of fluorites, and the niobates, hadn't been compared so. In 16 cases VASP's bindings on the same structures differed by 4% on average. Three times as many shaken copies changed none of 15 defects in AlN, HfO₂ and PbTiO₃ by over 1 meV, but shakes can miss a lower form altogether. Only fluorites can have had such starts, and the method says if they did. ", "series": ["The head-to-tail 90° wall on (101), in PbTiO₃, on its own relaxed lattice, with a defect at (0.5, 0.5, 0.5) and (0.5, 0, 0.5) of the non-polar parent's cell, in a supercell of 260 sites, changing the defect"], "lab_check": "No measured barrier or binding energy was found, nor any directly measured wall energy, so those are unchecked. The check on walls' widths was missed. In the main method PbTiO₃'s 90° wall has a width 2ξ of 3.5 Å, against 10 to 15 Å imaged at room temperature (65 to 77% less), and its energy of 70 mJ/m² is 40% above an estimate from those images (both as quoted in arXiv:cond-mat/0109257). Its 180° wall on SrTiO₃'s lattice goes from −90% to +90% in 1.4 cells, against 2 to 3 (arXiv:2209.01912). BaTiO₃'s 90° wall couldn't be compared, since its unstrained tetragonal phase is unstable at 0 K. PbTiO₃'s c/a is 1.086 in the main method and 1.167 in plain r²SCAN, against 1.064 at room temperature (2 and 10% more; doi:10.1107/S2052520616005114). Fe paired with an oxygen vacancy pins walls more than Nb does, as the hardening of PZT suggests (PMC5458888).", "doubts": ["Some of these results are doubtful; see the notes after them."], "frame": "The wall lies in the xy plane, with the domain A above it and B below, and a step moves it upwards, so that B grows. From the non-polar parent, A's cations are shifted against its anions towards +x, and B's towards −x, and at a 90° wall both towards +z as well. A row is a line of atoms along x.", "meanings": "The binding energy is how far the lowest of the wall's places lies below the defect deep in the domain that it prefers. It's about zero or negative for a defect that repels the wall. The highest climb is the largest rise from any place to a later one as the wall passes, where steps beyond those calculated are taken to have the clean barrier.", "binding_energy_eV": {"r²SCAN+rVV10": 0.261, "r²SCAN": 0.28, "PBEsol": 0.257, "LDA": 0.331, "HSE06": 0.383}, "energy_deep_in_B_less_that_deep_in_A_eV": {"r²SCAN+rVV10": 0.002, "r²SCAN": 0.005, "PBEsol": 0.007, "LDA": 0.02, "HSE06": 0.02}, "clean_wall's_barrier_eV": {"r²SCAN+rVV10": 0.043, "r²SCAN": 0.047, "PBEsol": 0.047}, "highest_climb_to_pass_the_defect_upwards_and_downwards_eV": {"r²SCAN+rVV10": [0.306, 0.364], "r²SCAN": [0.332, 0.391], "PBEsol": [0.311, 0.362]}, "as_the_wall_passes": {"states": ["defect deep in A", "wall 4.3 Å below the pair's middle", "wall 2.9 Å below the pair's middle", "wall 1.5 Å below the pair's middle", "wall 0.1 Å below the pair's middle", "wall 1.3 Å above the pair's middle", "wall 2.7 Å above the pair's middle", "wall 4.2 Å above the pair's middle", "defect deep in B"], "energies_eV": {"r²SCAN+rVV10": [0.0, 0.065, 0.102, -0.035, -0.19, -0.261, -0.126, -0.074, 0.002], "r²SCAN": [0.0, 0.068, 0.111, -0.031, -0.196, -0.28, -0.138, -0.079, 0.005], "PBEsol": [0.0, 0.056, 0.105, -0.02, -0.163, -0.257, -0.123, -0.07, 0.007], "LDA": [0.0, 0.077, 0.006, -0.331, -0.084, 0.02], "HSE06": [0.0, 0.084, 0.004, -0.383, -0.095, 0.02]}}, "in_r²SCAN+rVV10": {"clean_wall_energy_mJ_per_m2": 69, "single_domain": {"lattice_Å": {"a": 3.875, "c": 4.21}, "change_of_polarisation_as_the_wall_passes_by_Berry_phases_µC_per_cm2": 142.2}, "deep_in_A": {"Fe in place of Ti": {"distances_to_the_nearest_counter_ions_Å": [1.84, 1.88, 1.92, 1.95, 2.53, 4.11], "Bader_charge": 1.74, "moment_µB": 3.97}, "a vacancy of O": {"distances_of_the_nearest_counter_ions_from_the_empty_site_Å": [2.15, 2.18, 2.67, 2.69, 3.16, 3.27]}, "from_the_first_part_to_the_second_Å": [-0.26, 2.12, -0.26], "furthest_move_of_a_host_atom": "O, by 0.24 Å"}, "deep_in_B": {"Fe in place of Ti": {"distances_to_the_nearest_counter_ions_Å": [1.85, 1.88, 1.92, 1.96, 2.51, 4.11], "Bader_charge": 1.74, "moment_µB": 3.97}, "a vacancy of O": {"distances_of_the_nearest_counter_ions_from_the_empty_site_Å": [2.15, 2.18, 2.66, 2.7, 3.17, 3.26]}, "from_the_first_part_to_the_second_Å": [0.26, 2.12, -0.25], "furthest_move_of_a_host_atom": "Ti, by 0.24 Å"}, "at_the_lowest_of_the_wall's_places": {"Fe in place of Ti": {"distances_to_the_nearest_counter_ions_Å": [1.87, 1.87, 1.88, 1.94, 2.51, 4.06], "Bader_charge": 1.75, "moment_µB": 3.98}, "a vacancy of O": {"distances_of_the_nearest_counter_ions_from_the_empty_site_Å": [2.14, 2.19, 2.63, 2.69, 3.14, 3.19]}, "from_the_first_part_to_the_second_Å": [0.27, 2.11, -0.23], "furthest_move_of_a_host_atom": "O, by 0.46 Å"}}, "from_the_last_filled_level_to_the_first_empty_one_on_the_k-mesh_deep_in_A_deep_in_B_and_at_the_lowest_place_eV": {"r²SCAN+rVV10": [1.89, 1.88, 1.88], "HSE06": [2.96, 2.96, 3.04], "with_the_walls_and_no_defect": {"r²SCAN+rVV10": 2.36, "HSE06": 3.27}}, "structure_in_r²SCAN+rVV10": {"about": "The atoms within 3.9 Å of the first-named part of the defect at the lowest of the wall's places, in Å from it.", "atoms": ["Fe 0.000 0.000 0.000", "O 0.243 -1.837 -0.279", "O 1.482 0.378 1.083", "O -1.439 0.151 1.207", "O -0.995 0.338 -1.626", "O 1.842 0.217 -1.698", "Pb 2.739 -1.716 0.119", "Pb -2.851 -1.642 0.143", "Pb 0.160 -1.816 -2.764", "Pb 0.395 -1.737 3.029", "Pb 2.879 2.092 0.115", "Pb 0.174 2.081 -2.924", "Pb -2.907 2.145 0.114", "Pb 0.416 2.122 2.906", "Ti 0.028 -3.724 0.061", "Ti -2.553 0.189 2.831", "Ti -2.552 0.192 -2.833"]}, "notes_on_the_results": {"doubts": ["The potential steps by 0.14 V at the wall, and the periodic cell distorts that, which can move this charged defect's energies by about 0.07 eV."]}, "run_times": ["r²SCAN+rVV10 relaxation of the unit cell in our DFT code, with starts or steps proposed by the learned potential PET-MAD, and its Berry phases (5 atoms): 31 s on 8 vCPUs (AMD EPYC).", "r²SCAN+rVV10 relaxations and elastic bands of a clean wall in our DFT code, with starts or steps proposed by the learned potential PET-MAD (65 atoms): 1,743 s on 8 vCPUs (AMD EPYC).", "r²SCAN+rVV10 single points in our DFT code, with a search for lower electronic states (65 atoms): 338 s on 8 vCPUs (AMD EPYC).", "r²SCAN+rVV10 relaxations of the clean wall in the defect's cell, in our DFT code, with starts or steps proposed by the learned potential PET-MAD (260 atoms): 2,021 s on 60 vCPUs (Intel Xeon).", "r²SCAN+rVV10 relaxations of the defect with the wall at one place, in our DFT code, with starts or steps proposed by the learned potential PET-MAD, 10 runs (259 atoms): 378 to 1,925 s each on 32 vCPUs (AMD EPYC).", "r²SCAN+rVV10 relaxations in our DFT code, where the defect's forms at the wall's places differed, from each other's (259 atoms): 2,419 s on 32 vCPUs (AMD EPYC).", "r²SCAN+rVV10 single points in our DFT code, with a search for lower electronic states, 2 runs (259 to 260 atoms): 850 to 4,130 s each on 32 vCPUs (AMD EPYC).", "r²SCAN single points in our DFT code, with a search for lower electronic states, 2 runs (259 to 260 atoms): 750 to 4,091 s each on 32 vCPUs (AMD EPYC).", "PBEsol single points in our DFT code, with a search for lower electronic states, 2 runs (259 to 260 atoms): 233 to 2,500 s each on 32 vCPUs (AMD EPYC).", "LDA single points in our DFT code, with a search for lower electronic states, 2 runs (259 to 260 atoms): 182 to 2,145 s each on 32 vCPUs (AMD EPYC).", "HSE06 single points in our DFT code, with a search for lower electronic states (260 atoms): 4,630 s on 60 vCPUs (Intel Xeon).", "HSE06 single points in our DFT code, with a search for lower electronic states (259 atoms): 1,049 s on one H200."]}